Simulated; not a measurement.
{"formula": "MgMn2V4O12", "space_group": "C2", "property": "relaxed structure and formation energy", "method": {"name": "r²SCAN+U (U = 1.7 eV on Mn and 1 eV on V)", "program": "dft", "known_error": "On oxides and halides with a U in our tests, it missed measured formation enthalpies by 0.03 eV per atom and volumes by 1% on average. Its competing phases and elements may have used any of our builds. Put on one zero, their energies agreed within 0.13 meV per atom in nine of ten, but about one magnetic run in fifty ended in another state."}, "notes": ["A learned potential took the relaxation's first steps, and DFT finished it. No distortion of lower symmetry was looked for, except any that an order of spins or orbitals brings, so the crystal may be unstable against one.", "The hull is built from a list of measured and predicted phases of these elements, in the same method. Most of those were relaxed by a learned potential and then loosely by DFT, which in a few left the potential's cell as it was.", "The energies of the metals with a U, and of O₂, F₂ and Cl₂, each have a shift that is fitted to measured formation enthalpies.", "A label such as Mn1 counts that element's sites, in the structure's order.", "The formation energy is relative to hcp Mg, Mn's fitted energy, V's fitted energy and O₂'s fitted energy.", "Our list of phases has no other structure of this formula, so none was compared.", "Its gap is called direct or indirect in the zone of the magnetic cell, which is twice as large as the crystal's primitive cell and folds its bands.", "In our tests on oxides, the gap in r²SCAN with a U missed measured ones by 0.5 eV on average, and was about as often too wide as too narrow.", "r²SCAN+U can choose the wrong magnetic order, or give one to a crystal that really has none."], "caution": "Some of these results are doubtful; see the notes after them.", "structure": {"cell": {"a": 10.759, "b": 8.959, "c": 5.654, "beta": 113.76}, "sites": [["Mg", "2a", 0, -0.0051, 0], ["Mn", "2a", 0, 0.3547, 0], ["Mn", "2b", 0, 0.179, 0.5], ["V", "4c", 0.2055, 0.8512, 0.4476], ["V", "4c", 0.21, 0.6588, 0.9543], ["O", "4c", 0.1079, 0.1617, 0.9134], ["O", "4c", 0.1224, 0.3488, 0.4191], ["O", "4c", 0.126, 0.0193, 0.4134], ["O", "4c", 0.1419, 0.4978, 0.9803], ["O", "4c", 0.1425, 0.8057, 0.1144], ["O", "4c", 0.1491, 0.7348, 0.6238]], "relaxed_in": "r²SCAN+U (U = 1.7 eV on Mn and 1 eV on V)", "before_relaxation": {"source": "a calculated one from the Materials Project", "space_group": "C2", "cell": {"a": 10.922, "b": 9.15, "c": 5.786, "beta": 114.28}, "sites": [["Mg", "2a", 0, 0, 0], ["Mn", "2a", 0, 0.3545, 0], ["Mn", "2b", 0, 0.1773, 0.5], ["V", "4c", 0.2056, 0.8513, 0.4447], ["V", "4c", 0.2074, 0.6604, 0.9499], ["O", "4c", 0.1076, 0.1633, 0.9123], ["O", "4c", 0.1211, 0.3479, 0.4199], ["O", "4c", 0.1245, 0.018, 0.4092], ["O", "4c", 0.1427, 0.4997, 0.9907], ["O", "4c", 0.1426, 0.8071, 0.1123], ["O", "4c", 0.1496, 0.7333, 0.6187]]}}, "values": {"formation_energy_eV_per_atom": -2.378, "energy_above_hull_meV_per_atom": 87, "band_gap_eV": 1.03, "gap_is_direct": false, "least_direct_gap_eV": 1.08, "density_g_per_cm3": 3.53, "volume_Å3_per_atom": 13.13, "magnetic_order": "antiferromagnetic", "kind_of_order_is_decided_in_this_method": true, "net_moment_μB_per_formula_unit": 0.0, "dimensions_of_bonding": 3, "is_polar": true, "nearest_neighbours_Å": {"V–O": 1.65, "Mn–O": 2.03, "Mg–O": 2.07}, "neighbours": {"Mg": "6 O (2 at 2.07, 2 at 2.19 and 2 at 2.20 Å)", "Mn1 and Mn2": "6 O at 2.03 to 2.24 Å [MnO₆ octahedron, uneven bonds, angles 79 to 102°]", "V1": "4 O at 1.69 to 1.77 Å [VO₄ tetrahedron, angles 97 to 118°]", "V2": "4 O at 1.65 to 1.90 Å [VO₄ tetrahedron, uneven bonds, angles 100 to 115°]", "O1": "1 V at 1.79 Å, 1 Mg at 2.07 Å and 2 Mn at 2.16 and 2.24 Å", "O2": "1 V at 1.69 Å and 2 Mn at 2.18 and 2.20 Å", "O3": "1 V at 1.70 Å, 1 Mn at 2.16 Å and 1 Mg at 2.19 Å", "O4": "1 V at 1.65 Å and 1 Mn at 2.03 Å (V–O–Mn 158°)", "O5": "2 V at 1.77 and 1.90 Å (128° apart) and 1 Mg at 2.20 Å", "O6": "2 V at 1.71 and 1.84 Å (139° apart)"}, "shortest_distances_of_other_pairs_Å": {"Mg–V": 2.91, "Mg–Mn": 3.22, "Mn–Mn": 3.24, "V–V": 3.3, "Mn–V": 3.4}, "lowest_mixture_of_other_formulas": [{"formula": "Mn2V2O7", "space_group": "C2/m", "share_of_atoms": 0.579, "formation_energy_eV_per_atom": -2.33}, {"formula": "Mg3V2O8", "space_group": "Cmce", "share_of_atoms": 0.228, "formation_energy_eV_per_atom": -2.774, "structure_is_from": "the Materials Project"}, {"formula": "V5O9", "space_group": "P-1", "share_of_atoms": 0.123, "formation_energy_eV_per_atom": -2.498}, {"formula": "V3O5", "space_group": "P-1", "share_of_atoms": 0.07, "formation_energy_eV_per_atom": -2.519, "structure_is_from": "the Materials Project"}], "energy_above_that_mixture_meV_per_atom": 87}, "notes_on_the_results": {"notes": ["Through its 6 O, Mg shares edges with 3 Mn and 2 V, and corners with 4 V. Through its 6 O, Mn1 shares edges with 1 Mg and 2 Mn, and corners with 6 V. Through its 6 O, Mn2 shares edges with 2 Mg and 2 Mn, and corners with 6 V. Through its 4 O, V1 shares an edge with 1 Mg, and corners with 3 Mn and 2 V (V–O–V 128 to 139°). Through its 4 O, V2 shares corners with 2 Mg, 3 Mn and 2 V (V–O–V 128 to 139°).", "Occupations of the d shells' natural orbitals, out of 1 for each spin, with U = 1.7 eV on Mn and 1 eV on V: Mn1, majority 0.99 × 3, 0.96 × 2 and minority 0.10, 0.09, 0.03 × 3; Mn2, majority 0.99 × 3, 0.96 × 2 and minority 0.10, 0.09, 0.03 × 3; V1, majority 0.37, 0.36, 0.34, 0.32, 0.28 and minority 0.36, 0.35, 0.31, 0.28, 0.27; V2, majority 0.93, 0.35, 0.33, 0.31, 0.21 and minority 0.28, 0.27, 0.24, 0.18, 0.13.", "The electrons with a U may settle in several states, and this is the lowest that a search found in this cell."]}, "run_times": {"relaxation_and_ground_state": ["The learned potential PET-OMat, first guess at the structure, which DFT may not use (19 atoms): 13 s on 4 vCPUs (AMD EPYC).", "r²SCAN+U single point, 4 runs (spin-polarised): from 21 s (19 atoms, 36 k-points) to 29 s (38 atoms, 12 k-points, light settings) on 4 vCPUs (AMD EPYC), summing to 97 s.", "r²SCAN+U single point, 28 runs (spin-polarised): from 12 s (19 atoms, 75 k-points, light settings) to 52 s (38 atoms, 84 k-points) on 16 vCPUs (AMD EPYC), summing to 13 min.", "r²SCAN+U search for the lowest filling of the orbitals, 2 runs (spin-polarised, light settings): 36 s (38 atoms, 6 k-points) and 70 s (19 atoms, 12 k-points) on 4 vCPUs (AMD EPYC).", "r²SCAN+U relaxation, 2 runs (spin-polarised): 44 s (19 atoms, 75 k-points, 9 steps) and 99 s (38 atoms, 40 k-points, 10 steps) on 16 vCPUs (AMD EPYC).", "r²SCAN+U single point with band energies, 3 runs (38 atoms, 84 k-points, spin-polarised): from 50 s (bands at 10 k-points) to 2.0 min (bands at 75 k-points) on 16 vCPUs (AMD EPYC), summing to 4.0 min.", "Together these used 5.5 vCPU-hours."]}}